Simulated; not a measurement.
{"property": "segregation of a dopant, solute or vacancy to a planar fault", "host": "Au", "host_structure": "fcc", "fault": "coherent twin boundary on (1 1 1)", "guest": "Fe on a site of Au", "series": ["Guests on sites of Au at the coherent twin boundary on (1 1 1) in fcc Au"], "definition": "A segregation energy is that of the cell with the guest at a site, less that with it at the reference, 7.2 Å from the fault's middle. A negative one means that the fault binds the guest.", "method": "r²SCAN, with plane waves and PAW, in a fixed periodic cell of 168 sites, in which the faults lie 17 Å apart and the guest 10.1 Å from its images. The learned potential PET-MAD, which knows no charge, relaxed 12 starts, with the guest or its neighbours pushed off each site. r²SCAN relaxed every atom, from each ideal site, keeping each start's symmetry. The plane waves faded out smoothly about a cutoff of 510 eV, with Gaussian smearing of 0.2 eV, and energies are taken to zero width. It was relaxed on 4×4×1 k-points, and its energy is on 6×6×2. The DFT code's search for lower electronic states ran on each final structure, on the coarser mesh, and included magnetic ones. PBEsol and RPBE repeated the main sites as single points on r²SCAN's structures, at 390 and 390 eV. The structures were scaled by 0.990 for PBEsol and 1.018 for RPBE, which brings the pure host to that functional's own volume. There is no spin–orbit coupling, and no vibration or temperature. Neighbours are listed out to 3.56 Å, or to 1.22 times the nearest one's distance if that is more.", "known_errors": "No segregation energy has been checked directly. The changes that they imply in an intrinsic fault's energy missed their check against four measured alloys of Cu and Ag, with 5 to 10% of solute: all fell, as measured, but the median error was 75% (8 mJ/m²), and the three of Cu fell too far. Wider or longer cells, or denser k-meshes, moved the energies of ten substitutional solutes in nonmagnetic elemental metals by 0.005 eV (5%) on average, and at most by 0.02. Larger cells weren't tried in compounds. A search with three times the starts and no symmetry changed one of 13 cases drawn at random, none of them an interstitial, by over 0.01 eV. That was Ni in TiN, by 0.06, which can leave its site in several directions. A metal's expansion is an estimate, corrected by the finer mesh's stress and a guessed stiffness, and can differ by 0.05 Å from its relaxed structure's.", "doubts": ["Some of these results are doubtful; see the notes after them."], "segregation_energy_on_the_site_nearest_the_fault's_middle_eV": {"r2SCAN": 0.046, "PBEsol": 0.064, "RPBE": 0.047}, "agreement": "The methods agree on the sign. They span 0.018, or 34% of their mean size.", "lowest_site_near_the_fault": {"height_ang": -2.39, "segregation_energy_eV": {"r2SCAN": 0.009, "PBEsol": 0.022, "RPBE": 0.012}}, "sites": [{"height_ang": 0.0, "segregation_energy_eV": {"r2SCAN": 0.046, "PBEsol": 0.064, "RPBE": 0.047}, "r2SCAN": {"without_the_guest": {"stacking": "hexagonal", "neighbours_ang": "6 Au at 2.916, 6 Au at 2.927", "bader_charge_e": 0.0}, "neighbours_ang": "6 Au at 2.855, 6 Au at 2.882", "move_off_the_site_ang": 0.0, "bader_charge_e": 0.88, "moment_muB": 3.29}}, {"height_ang": -2.39, "segregation_energy_eV": {"r2SCAN": 0.009, "PBEsol": 0.022, "RPBE": 0.012}, "r2SCAN": {"without_the_guest": {"stacking": "cubic", "neighbours_ang": "9 Au at 2.916, 3 Au at 2.927", "bader_charge_e": 0.0}, "neighbours_ang": "6 Au at 2.858, 6 Au at 2.877", "move_off_the_site_ang": 0.0, "bader_charge_e": 0.88, "moment_muB": 3.29}}, {"height_ang": -4.78, "segregation_energy_eV": {"r2SCAN": 0.001}, "r2SCAN": {"without_the_guest": {"stacking": "cubic", "neighbours_ang": "12 Au at 2.917", "bader_charge_e": 0.0}, "neighbours_ang": "6 Au at 2.855, 6 Au at 2.879", "move_off_the_site_ang": 0.0, "bader_charge_e": 0.88, "moment_muB": 3.28, "segregation_on_the_coarser_mesh_eV": 0.0}}, {"height_ang": -7.16, "role": "the reference", "stands_at_eV": 0.0, "r2SCAN": {"without_the_guest": {"stacking": "cubic", "neighbours_ang": "12 Au at 2.917", "bader_charge_e": 0.0}, "neighbours_ang": "6 Au at 2.855, 6 Au at 2.879", "move_off_the_site_ang": 0.0, "bader_charge_e": 0.88, "moment_muB": 3.28}}], "change_in_the_fault's_energy_for_each_percent_of_those_sites_mJ_per_m2": {"about": "It's an estimate for dilute guests spread at random, with no segregation. One part sums the energies on the 3 atomic planes of Au nearest the fault, and is uncertain by about 0.3, from the reference alone. The other is from the clean fault's energies in the DFT code under biaxial strains of ±2%, as each per cent changes the lattice by −0.067%, taken as alike along all axes.", "r2SCAN": 0.9, "its_parts": {"from_the_sites": 1.4, "from_the_lattice": -0.5}}, "relaxation_volume_at_the_reference_from_the_cell's_pressure_r2SCAN_ang3": -3.5, "clean_fault_r2SCAN": {"energy_mJ_per_m2": 15.0, "expansion_along_the_normal_ang": 0.02, "volume_for_each_site_ang3": 17.57}, "perfect_crystal_r2SCAN": {"space_group": "Fm-3m (225)", "unstrained_cell_to_which_the_indices_refer": {"a_ang": 4.124, "b_ang": 4.124, "c_ang": 4.124, "alpha": 90.0, "beta": 90.0, "gamma": 90.0}, "bulk_modulus_at_fixed_shape_and_sites_GPa": 154}, "structures_r2SCAN": {"about": "The atoms are those nearest the guest, in Å from it, with z along the fault's normal.", "cell_ang": [[8.749, -5.051, 0.0], [0.0, 10.103, 0.0], [0.0, 0.0, 33.4]], "at_a_height_of_0.0_ang": ["Fe 0.000 0.000 0.000", "Au 1.422 2.476 0.000", "Au 2.855 -0.007 0.000", "Au -1.433 -2.469 0.000", "Au 1.433 -2.469 0.000", "Au -2.855 -0.007 0.000", "Au -1.422 2.476 0.000", "Au 1.434 0.828 -2.359", "Au 1.434 0.828 2.359", "Au 0.000 -1.656 -2.359", "Au 0.000 -1.656 2.359", "Au -1.434 0.828 -2.359", "Au -1.434 0.828 2.359", "Au -2.928 -1.690 -2.394", "Au -2.928 -1.690 2.394", "Au 2.928 -1.690 -2.394", "Au 2.928 -1.690 2.394", "Au 0.000 3.381 -2.394", "Au 0.000 3.381 2.394", "Au 4.368 2.522 0.000", "Au 0.000 -5.044 0.000", "Au -4.368 2.522 0.000", "Au 2.909 3.364 -2.383", "Au 2.909 3.364 2.383", "Au 4.367 0.837 -2.383", "Au 4.367 0.837 2.383", "Au -1.459 -4.201 -2.383", "Au -1.459 -4.201 2.383", "Au 1.459 -4.201 -2.383", "Au 1.459 -4.201 2.383"], "at_the_reference": ["Fe 0.000 0.000 0.000", "Au 1.436 0.829 -2.324", "Au -1.436 -0.829 2.324", "Au 1.436 -0.829 2.324", "Au 0.000 -1.658 -2.324", "Au 0.000 1.658 2.324", "Au -1.436 0.829 -2.324", "Au 1.439 2.493 0.000", "Au 2.879 0.000 0.000", "Au -1.439 -2.493 0.000", "Au 1.439 -2.493 0.000", "Au -2.879 0.000 0.000", "Au -1.439 2.493 0.000", "Au 2.928 1.690 2.382", "Au 0.000 -3.380 2.382", "Au -2.928 1.690 2.382", "Au -2.928 -1.690 -2.382", "Au 2.928 -1.690 -2.382", "Au 0.000 3.381 -2.382", "Au 1.454 0.840 4.738", "Au -1.454 -0.840 -4.738", "Au 0.000 -1.679 4.738", "Au 1.454 -0.840 -4.738", "Au -1.454 0.840 4.738", "Au 0.000 1.679 -4.738", "Au 2.911 3.365 -2.375", "Au 4.370 0.838 -2.375", "Au -1.459 -4.203 -2.375", "Au 1.459 -4.203 -2.375", "Au -4.370 0.838 -2.375"]}, "notes_on_the_results": {"doubts": ["In r²SCAN the DFT code warned of lowered_symmetry.", "In RPBE the DFT code warned of lowered_symmetry."]}, "run_times": ["r²SCAN relaxation of the perfect crystal, in the DFT code (1 atoms): 12 s on 8 vCPUs (AMD EPYC).", "r²SCAN relaxation of a fault, with single points of it and of the perfect crystal, in the DFT code, in which at least one calculation stopped for want of memory (14 atoms): 429 s on 16 vCPUs (AMD EPYC).", "a search of a guest's sites and forms on the learned potential PET-MAD (168 atoms): 41 s on 16 vCPUs (AMD EPYC).", "r²SCAN runs of the wide cell without a guest, in the DFT code, 2 runs (168 atoms): 174 to 431 s each on 16 vCPUs (AMD EPYC, Intel Xeon).", "r²SCAN relaxation and single point of a guest at one site, in the DFT code, 2 runs (168 atoms): 105 to 217 s each on one H100.", "r²SCAN relaxation and single point of a guest at one site, in the DFT code, 2 runs (168 atoms): 2,493 to 4,624 s each on 32 vCPUs (AMD EPYC).", "PBEsol search for the perfect crystal's volume, in the DFT code (1 atoms): 5 s on 8 vCPUs (AMD EPYC).", "PBEsol single points on r²SCAN's structures, in the DFT code, 3 runs (168 atoms): 916 to 1,377 s each on 16 vCPUs (AMD EPYC 9755, Intel Xeon 6975P-C).", "RPBE search for the perfect crystal's volume, in the DFT code (1 atoms): 5 s on 8 vCPUs (AMD EPYC).", "RPBE single points on r²SCAN's structures, in the DFT code, 2 runs (168 atoms): 1,644 to 2,868 s each on 16 vCPUs (Intel Xeon 6975P-C, Intel Xeon Platinum 8488C).", "RPBE single points on r²SCAN's structures, in the DFT code (168 atoms): 69 s on one H100."]}